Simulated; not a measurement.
{"formula": "ThCu2", "space_group": "P6/mmm", "property": "electron–phonon coupling and superconductivity", "method": {"name": "Harmonic phonons and their coupling to the electrons by linear response in PBEsol, with spin–orbit coupling, and then the isotropic Eliashberg equations, with an assumed μ* of 0.13, the conventional value (arXiv:cond-mat/9604124), which we take at the phonons' root mean square energy", "program": "our DFT code", "known_error": "In our tests on 11 heavy superconductors it gave 0.4 to 3.4 times the measured transition temperatures, and typically 0.8 times."}, "notes": ["The mesh of phonons stands for a supercell 17 Å wide. The electrons' smearing of 0.4 eV, with which the phonons were calculated, can hide a weak charge-density wave. For the sums over the Fermi surface, the phonons and their coupling were interpolated onto a much denser mesh.", "Our own script gets the gap at 0 K, which is Δ and not 2Δ, from the isotropic transition by Mitrović's fit, the coherence length from that gap, and the penetration depth from λ and the plasma energy, as means over directions for a crystal without defects.", "It's in PBEsol since we don't run r²SCAN's linear response with spin–orbit coupling."], "caution": "Some of these results are doubtful; see the notes after them.", "values": {"electron_phonon_coupling_lambda": 0.5, "lambda_by_the_element_that_moves": {"Th": 0.29, "Cu": 0.22}, "three_lowest_branches_share_of_lambda_percent": 68, "most_strongly_coupled_share_of_the_zone_that_gives_half_of_lambda_percent": 34, "superconducting_temperature_K": 0.68, "superconducting_temperature_at_other_mu_star_K": {"0.10": 1.2, "0.16": 0.35}, "superconducting_temperature_anisotropic_K": 0.7, "superconducting_temperature_by_mcmillans_formula_K": 0.8, "superconducting_temperature_by_allen_and_dynes_formula_K": 0.82, "superconducting_gap_meV": 0.1, "london_penetration_depth_nm": 55, "coherence_length_nm": 590, "sommerfeld_coefficient_with_phonon_enhancement_mJ_per_K2_per_mol_of_formula_units": 7.7, "states_of_both_spins_at_fermi_level_per_eV_per_atom": 0.72, "plasma_energy_eV": 4.4, "root_mean_square_fermi_speed_1e6_m_per_s": 0.44, "coupling_weighted_logarithmic_mean_phonon_energy_meV": 9.1, "coupling_weighted_root_mean_square_phonon_energy_meV": 12, "lambda_times_mean_square_phonon_energy_meV2": 67, "phonon_energy_below_which_half_of_lambda_lies_meV": 10, "highest_phonon_energy_meV": 26}, "structure": {"cell": {"a": 4.357, "c": 3.502}, "sites": [["Th", "1a", 0, 0, 0], ["Cu", "2d", "1/3", "2/3", 0.5]], "relaxed_in": "r²SCAN", "starting_structure": "a measured one from the Crystallography Open Database"}, "ground_state": {"method": "r²SCAN", "program": "our DFT code", "energy_above_hull_meV_per_atom": 0, "magnetic_order": "none"}, "repeats": [{"of": "Eliashberg theory", "report": ["Superconductivity: ABINIT couldn't repeat it. The repeat isn't set up for spin–orbit coupling."]}], "notes_on_the_results": {"notes": ["The values aren't for the structure given, but for the one to which it relaxes again in PBEsol without spin–orbit coupling, where its volume is 3.3% smaller.", "The anisotropic transition temperature is from equations that let the gap vary over the Fermi surface, and follow the density of states away from the Fermi level. At a quarter of that temperature, the middle 90% of the states at the Fermi level have gaps of 0.087 to 0.129 meV, a spread of 40% of their mean. With a transition under 1 K, that spread is unsure, and isn't among the values.", "With an eighth of the points on the mesh for the Fermi surface, λ comes out within 1%, and the transition within 0.1 K. The full mesh's density of states is within 3% of the converged one. There were 2 runs, in which the phonons' mesh, the k-points and the Fermi surface's mesh stood for supercells of the following widths. At 13, 39 and 104 Å, the softest phonons depended much on their interpolation, and λ was 0.51. The run at 17, 34 and 137 Å gave this result. At q = (0.5, 0, 0.5) in the reciprocal axes of the cell that is given, where a distortion would double the primitive cell, the phonons are merely interpolated, so an instability there could be missed. Plainly interpolated, some phonons would be imaginary, and only their correction on a finer mesh of k-points makes them real, so λ is rougher than usual.", "The remaining notes are on the crystal's structure and ground state.", "Learned potentials relaxed some other structures of this formula and put them higher, and DFT didn't calculate them, so one may still be lower."]}, "run_times": {"this_property": ["Our DFT code, PBEsol single point (3 atoms, 189 k-points): 4 s on 4 vCPUs (AMD EPYC).", "Our DFT code, PBEsol relaxation, 2 runs (3 atoms, 6 steps): 9 s (891 k-points) and 23 s (4,275 k-points) on 4 vCPUs (AMD EPYC).", "Our DFT code, PBEsol+SOC DFPT electron–phonon coupling with its ground state, Boltzmann resistivity and Eliashberg equations, 2 runs (3 atoms): 15 min (972 k-points, 36-point q-mesh, 18,432-point fine k- and q-mesh) and 15 min (640 k-points, 80-point q-mesh, 40,960-point fine k- and q-mesh) on 60 vCPUs (Intel Xeon).", "Together these used 30 vCPU-hours."]}}